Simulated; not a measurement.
{"formula": "Sr2NbVO6", "space_group": "C2/m", "property": "magnetic ground state among collinear orders", "method": {"name": "r²SCAN+U (U = 1 eV on V)", "program": "dft", "known_error": "On oxides and halides with a U in our tests, it told rightly whether a magnet has a net moment or is an antiferromagnet in 158 of 184, missed measured ordered moments by 0.3 μB on average, and gave an order to 10 of 11 that really have none. Its competing phases and elements may have used one too. Put on one zero, their energies agreed within 0.13 meV per atom in nine of ten, but about one magnetic run in fifty ended in another state."}, "notes": ["The moments are spins alone, and a site's is that within a sphere whose radius is about 0.4 of its atom's shortest bond.", "A label such as Nb2 counts that element's sites, in the structure's order.", "The crystal's structure is within 0.1 Å of space group I4/m.", "In our tests on oxides, the gap in r²SCAN with a U missed measured ones by 0.5 eV on average, and was about as often too wide as too narrow."], "caution": "Some of these results are doubtful; see the notes after them.", "structure": {"cell": {"a": 7.921, "b": 7.999, "c": 7.852, "beta": 90.01}, "sites": [["Sr", "8j", 0.2497, 0.2498, 0.2498], ["Nb", "2a", 0, 0, 0], ["Nb", "2d", 0, 0.5, 0.5], ["V", "2b", 0, 0.5, 0], ["V", "2c", 0, 0, 0.5], ["O", "4g", 0, 0.2454, 0], ["O", "4h", 0, 0.249, 0.5], ["O", "4i", 0.0314, 0, 0.7489], ["O", "4i", 0.2508, 0, 0.0313], ["O", "4i", 0.2546, 0, 0.4675], ["O", "4i", 0.4681, 0, 0.7508]], "relaxed_in": "r²SCAN+U (U = 1 eV on V)", "starting_structure": "a calculated one from the Alexandria database"}, "values": {"magnetic_order": "antiferromagnetic", "kind_of_order_is_decided_in_this_method": true, "net_moment_μB_per_formula_unit": 0.0, "site_moments_μB": {"Nb2": [0.03, -0.03], "V1": [1.45, -1.45], "V2": [1.42, -1.42]}, "list_of_orders": [{"order": "the ground state's order (spins opposed in half of the V–V pairs at 5.59 Å, all at 5.62 Å and all at 5.64 Å)", "energy_meV_per_magnetic_atom": -13.7}, {"order": "spins opposed in half of the V–V pairs at 5.59 Å, none at 5.62 Å and all at 5.64 Å", "energy_meV_per_magnetic_atom": -11.1}, {"order": "spins opposed in half of the V–V pairs at 5.59 Å, all at 5.62 Å and none at 5.64 Å", "energy_meV_per_magnetic_atom": -9.0}, {"order": "parallel spins", "energy_meV_per_magnetic_atom": 0}, {"order": "spins opposed in all of the V–V pairs at 5.59 Å, none at 5.62 Å and none at 5.64 Å", "energy_meV_per_magnetic_atom": 16.5}]}, "ground_state": {"method": "r²SCAN+U", "program": "dft", "energy_above_hull_meV_per_atom": 0}, "notes_on_the_results": {"notes": ["By their coarse meshes of k-points, the list's energies can be several meV off.", "The crystal's relaxation began in space group P2_1/c with 20 atoms in the primitive cell, and didn't keep that symmetry.", "Spins are parallel out to 5.58 Å, and opposed in all of the V1–V2 pairs at 5.60 Å and in all of the V1–V1 pairs at 5.63 Å. The spins form alternating (010) layers, 4.0 Å apart.", "This is the lowest state found from nine collinear starts. The list's distances and energies, per V, are from rougher runs with fewer k-points, on the structure relaxed from parallel spins. With the two compared states relaxed and with the full k-points, this state lies 14.3 meV per V below parallel spins. The list leaves out further states, from +3.4 up.", "The electrons with a U may settle in several states, and this is the lowest that a search found in this cell."]}}